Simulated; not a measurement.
{"formula": "NaTiF5", "space_group": "C2/c", "property": "effective masses", "method": {"name": "r²SCAN without spin–orbit coupling or phonons, as the bare bands' conductivity masses, averaged over each edge's carriers at 300 K", "program": "The DFT code and BoltzTraP2 26.3.1"}, "notes": ["A carrier's mass is the harmonic mean over directions.", "The distance to the next band is the least at one k-point, among the states within 0.1 eV of the edge.", "A density-of-states mass gives the effective density of states at 300 K, and can lie under the conductivity mass where a band isn't parabolic.", "Values are capped at 50 mₑ. A heavier mass is only rough, and the interpolation's noise can make it far too light.", "Coordinates of k are in the reciprocal axes of the conventional cell.", "The remaining notes are on the crystal's structure and ground state.", "The gap of a halide in r²SCAN is typically 25 to 35% too narrow, by our tests."], "caution": "Some of these results are doubtful; see the notes after them.", "structure": {"cell": {"a": 8.972, "b": 6.505, "c": 7.695, "beta": 115.57}, "sites": [["Na", "4e", 0, 0.4772, 0.25], ["Ti", "4a", 0, 0, 0], ["F", "4e", 0, 0.0465, 0.25], ["F", "8f", 0.013, 0.2815, 0.9784], ["F", "8f", 0.2252, 0.0183, 0.6154]], "relaxed_in": "r²SCAN", "starting_structure": "a calculated one from the Alexandria database"}, "values": {"electron_mass_mₑ": 6.1, "electron_masses_by_direction_mₑ": {"along c": 2.0, "along b": "over 50", "normal to the bc plane": "over 50"}, "electron_density_of_states_mass_mₑ": 18, "effective_density_of_conduction_states_at_300_K_per_cm3": 1.9e+21, "conduction_bottom_at": "zone-boundary point k = (0.5, 0.5, 0)", "distance_to_the_next_conduction_band_eV": 0.1, "hole_mass_mₑ": 10, "hole_masses_by_direction_mₑ": {"at 4° from the normal to the bc plane": 6.7, "along b": 8.5, "at 4° from c": 33}, "hole_density_of_states_mass_mₑ": 9.0, "effective_density_of_valence_states_at_300_K_per_cm3": 6.7e+20, "valence_top_at": "Γ", "distance_to_the_next_valence_band_eV": 0.0}, "ground_state": {"method": "r²SCAN", "program": "dft", "energy_above_hull_meV_per_atom": 1, "magnetic_order": "none"}, "notes_on_the_results": {"notes": ["Electrons, whose edge lies at the zone-boundary point k = (0.5, 0.5, 0): 2.04 mₑ along c, 310 along b and 1700 normal to the bc plane, with a harmonic mean of 6.07. Their density-of-states mass, with all bands and valleys, is 18.0 mₑ. At the edge's own wavevector, the next band lies 0.13 eV higher. Among the states within 0.1 eV of the edge, that vertical distance falls to about 0.10 eV."], "on_the_method": {"known_error": "We have no test on bands as narrow as its electrons' and holes', whose masses depend strongly on the functional, and whose real carriers often hop as small polarons."}}, "run_times": {"this_property": ["r²SCAN single point with band energies, 5 runs (14 atoms, 48 k-points): from 5 s (bands at 78 k-points) to 15 s (bands at 320 k-points) on 16 vCPUs, summing to 51 s.", "BoltzTraP2, band interpolation and Boltzmann transport (14 atoms, 8 bands, 466 irreducible k-points): 10 s on 4 vCPUs (AMD EPYC).", "Together these used 14 vCPU-minutes."]}}